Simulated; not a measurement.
{"formula": "Ag8Au4Ge", "space_group": "Pm", "property": "relaxed structure and formation energy", "method": {"name": "r²SCAN", "program": "dft", "known_error": "On alloys and other crystals with few anions or none in our tests, it missed measured formation enthalpies by 0.05 eV per atom and volumes by 1.5% on average. Its competing phases and elements may have used any of our builds. Put on one zero, their energies agreed within 0.13 meV per atom in nine of ten, but about one magnetic run in fifty ended in another state."}, "notes": ["A learned potential took the relaxation's first steps, and DFT finished it. No distortion of lower symmetry was looked for, except any that an order of spins or orbitals brings, so the crystal may be unstable against one.", "The values with spin–orbit coupling rest on a further run, with no atom moved. All the others leave it out.", "The hull is built from a list of measured and predicted phases of these elements, in the same method. Most of those were relaxed by a learned potential and then loosely by DFT, which in a few left the potential's cell as it was.", "In our tests the cohesive energies of 22 transition metals missed by 0.4 eV per atom on average, and a compound carries its elements' errors in proportion.", "The states at the Fermi level are averaged over about 0.1 eV.", "A label such as Ag1 counts that element's sites, in the structure's order.", "The formation energy is relative to fcc Ag, fcc Au and diamond Ge.", "Our list of phases has no other structure of this formula, so none was compared."], "structure": {"cell": {"a": 4.757, "b": 2.863, "c": 16.976, "beta": 97.08}, "sites": [["Ag", "1a", 0, 0, 0], ["Ag", "1a", 0.0982, 0, 0.472], ["Ag", "1a", 0.2213, 0, 0.7715], ["Ag", "1a", 0.6869, 0, 0.6781], ["Ag", "1b", 0.0322, 0.5, 0.3205], ["Ag", "1b", 0.4887, 0.5, 0.2249], ["Ag", "1b", 0.5304, 0.5, 0.0644], ["Ag", "1b", 0.6226, 0.5, 0.5262], ["Au", "1a", 0.5563, 0, 0.3758], ["Au", "1a", 0.9733, 0, 0.1671], ["Au", "1b", 0.1651, 0.5, 0.622], ["Au", "1b", 0.7748, 0.5, 0.835], ["Ge", "1a", 0.4522, 0, 0.9223]], "relaxed_in": "r²SCAN", "before_relaxation": {"source": "a calculated one from the Alexandria database", "space_group": "Pm", "cell": {"a": 4.79, "b": 2.913, "c": 17.08, "beta": 97.19}, "sites": [["Ag", "1a", 0, 0, 0], ["Ag", "1a", 0.1045, 0, 0.4732], ["Ag", "1a", 0.2352, 0, 0.7721], ["Ag", "1a", 0.6979, 0, 0.6792], ["Ag", "1b", 0.0352, 0.5, 0.3215], ["Ag", "1b", 0.4921, 0.5, 0.2259], ["Ag", "1b", 0.5301, 0.5, 0.0645], ["Ag", "1b", 0.6293, 0.5, 0.5266], ["Au", "1a", 0.5594, 0, 0.3764], ["Au", "1a", 0.9754, 0, 0.1676], ["Au", "1b", 0.1739, 0.5, 0.6231], ["Au", "1b", 0.7907, 0.5, 0.8376], ["Ge", "1a", 0.4536, 0, 0.9228]]}}, "values": {"formation_energy_eV_per_atom": 0.012, "energy_above_hull_meV_per_atom": 73, "cohesive_energy_eV_per_atom": 3.11, "band_gap_eV": 0.0, "states_at_fermi_level_per_eV_per_atom": 0.26, "unenhanced_sommerfeld_coefficient_mJ_per_K2_per_mol_of_atoms": 0.62, "density_g_per_cm3": 12.47, "volume_Å3_per_atom": 17.65, "magnetic_order": "none", "formation_energy_with_spin_orbit_eV_per_atom": 0.014, "band_gap_with_spin_orbit_eV": 0.0, "states_at_fermi_level_with_spin_orbit_per_eV_per_atom": 0.27, "dimensions_of_bonding": 3, "is_polar": true, "nearest_neighbours_Å": {"Ag–Ge": 2.66, "Au–Ge": 2.68, "Ag–Ag": 2.76, "Ag–Au": 2.86, "Au–Au": 2.86}, "neighbours": {"Ag1": "2 Ge at 2.66 and 2.77 Å, 3 Au (1 at 2.86 and 2 at 3.21 Å) and 6 Ag (2 at 2.86, 2 at 2.97 and 2 at 2.99 Å)", "Ag2 and Ag8": "8 Ag at 2.86 to 2.93 Å and 4 Au at 2.87 to 2.91 Å [anticuboctahedron]", "Ag3": "1 Ge at 2.66 Å, 4 Ag (1 at 2.83, 2 at 2.86 and 1 at 2.88 Å) and 6 Au (2 at 2.88, 2 at 2.90 and 2 at 3.07 Å)", "Ag4 and Ag5": "6 Ag at 2.83 to 2.93 Å and 6 Au at 2.92 to 3.01 Å [anticuboctahedron]", "Ag6": "5 Ag at 2.76 to 2.88 Å and 6 Au (2 at 2.90, 2 at 2.92 and 2 at 2.98 Å)", "Ag7": "7 Ag at 2.76 to 2.99 Å, 2 Ge at 2.79 Å and 2 Au at 2.94 Å", "Au1 and Au3": "2 Au at 2.86 Å and 10 Ag at 2.87 to 2.94 Å [anticuboctahedron]", "Au2": "9 Ag at 2.86 to 2.98 Å and 2 Au at 2.86 Å", "Au4": "2 Ge at 2.68 Å, 2 Au at 2.86 Å and 8 Ag at 2.88 to 3.21 Å", "Ge": "5 Ag (2 at 2.66, 1 at 2.77 and 2 at 2.79 Å), 2 Au at 2.68 Å and 2 Ge at 2.86 Å"}, "lowest_mixture_of_other_formulas": [{"formula": "Ag3Au", "space_group": "Pm-3m", "share_of_atoms": 0.492, "formation_energy_eV_per_atom": -0.059, "structure_is_from": "the Materials Project"}, {"formula": "Ag4Au3", "space_group": "Immm", "share_of_atoms": 0.431, "formation_energy_eV_per_atom": -0.074, "structure_is_from": "Alexandria"}, {"formula": "Ge", "share_of_atoms": 0.077}], "energy_above_that_mixture_meV_per_atom": 73}, "notes_on_the_results": {"notes": ["No lower state came from starting with parallel spins."]}, "run_times": {"relaxation_and_ground_state": ["The learned potential PET-MAD, first guess at the structure, which DFT may not use (13 atoms): 12 s on 4 vCPUs (AMD EPYC).", "r²SCAN single point, 2 runs (13 atoms): 65 s (40 k-points, spin-polarised) and 69 s (144 k-points, light settings) on 4 vCPUs (Intel Xeon).", "r²SCAN single point, 3 runs (13 atoms): from 26 s (144 k-points, spin-polarised, light settings) to 39 s (420 k-points) on 16 vCPUs (Intel Xeon), summing to 1.7 min.", "r²SCAN relaxation, 2 runs (13 atoms): 46 s (176 k-points, 5 steps) and 96 s (420 k-points, 4 steps) on 16 vCPUs (Intel Xeon).", "r²SCAN single point with band energies (13 atoms, 196 k-points, bands at 284 k-points): 2.1 min on 16 vCPUs (AMD EPYC).", "r²SCAN single point with density of states (13 atoms, 84 k-points, 672-point k-mesh for the density of states): 43 s on 16 vCPUs (Intel Xeon).", "r²SCAN+SOC single point with density of states (13 atoms, 84 k-points, 672-point k-mesh for the density of states): 4.1 min on 16 vCPUs (Intel Xeon).", "Together these used 3.1 vCPU-hours."]}}